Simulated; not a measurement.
{"formula": "C12H16K2N12O16Zn", "space_group": "C2/m", "property": "infrared spectrum", "method": {"name": "r²SCAN+rVV10, from the harmonic vibrations at Γ and the Born charges, with the response to a field in r²SCAN", "program": "dft", "known_error": "In our tests of r²SCAN on 200 measured infrared and Raman lines of 41 crystals, half of the frequencies were within 1.6% and nine in ten within 7%, soft ones worst, but no intensity was compared with a measurement."}, "notes": ["By symmetry, the optical modes are 42Ag + 45Bg, seen in Raman spectra alone; and 39Au + 48Bu, seen in infrared spectra alone.", "Only a few kinds of bond are examined in naming a mode's motion, so it may also stretch others.", "The lines are at their harmonic, transverse frequencies. Stability away from Γ wasn't calculated. Intensities are areas, averaged over directions and for a mole of the formula as it's written. A relative one has the largest as 100, and is null where symmetry forbids the line. Brackets give the direction of the field that is absorbed. Only the main shares of the kinetic energy are given.", "Harmonic stretches of bonds to H lie several per cent above the real ones.", "The remaining notes are on the crystal's structure and ground state.", "The gap in r²SCAN+rVV10 is typically 20 to 30% too narrow, by our tests."], "caution": "Some of these results are doubtful; see the notes after them.", "structure": {"cell": {"a": 11.671, "b": 15.881, "c": 6.767, "beta": 117.34}, "sites": [["K", "4i", 0.3541, 0, 0.1302], ["Zn", "2a", 0, 0, 0], ["C", "4g", 0, 0.3153, 0], ["C", "4h", 0, 0.3179, 0.5], ["C", "8j", 0.1021, 0.1841, 0.5092], ["C", "8j", 0.1042, 0.1808, 0.0151], ["O", "4g", 0, 0.3924, 0], ["O", "4h", 0, 0.3949, 0.5], ["O", "4i", 0.0921, 0, 0.7892], ["O", "4i", 0.1777, 0, 0.2976], ["O", "8j", 0.1983, 0.1474, 0.516], ["O", "8j", 0.2026, 0.1459, 0.0296], ["N", "4g", 0, 0.1376, 0], ["N", "4h", 0, 0.1413, 0.5], ["N", "8j", 0.1011, 0.2709, 0.5109], ["N", "8j", 0.1011, 0.2681, 0.0128], ["H", "8j", 0.0625, 0.0493, 0.6906], ["H", "8j", 0.1787, 0.2996, 0.0134], ["H", "8j", 0.1783, 0.3027, 0.5101], ["H", "8j", 0.1865, 0.0498, 0.3898]], "relaxed_in": "r²SCAN+rVV10", "starting_structure": "a measured one from the Crystallography Open Database"}, "values": {"infrared_active_lines": 87, "strongest_line_cm-1": 3137, "its_intensity_km_per_mol": 8841, "total_intensity_km_per_mol": 60510, "highest_polar_longitudinal_frequency_cm-1": 3490, "lines": [{"frequency_cm-1": 62, "symmetry": "Bg", "relative_intensity": null, "raman_active": true, "kinetic_energy": "O 59%, N 22%, C 17%", "motion": "turns C₃H₂O₃N₃ groups"}, {"frequency_cm-1": 64, "symmetry": "Bu (⊥ b)", "relative_intensity": 0, "raman_active": false, "kinetic_energy": "O 50%"}, {"frequency_cm-1": 72, "symmetry": "Bu (⊥ b)", "relative_intensity": 0, "raman_active": false, "kinetic_energy": "O 34%, N 22%, C 19%", "motion": "shifts C₃H₂O₃N₃ groups"}, {"frequency_cm-1": 80, "symmetry": "Au (∥ b)", "relative_intensity": 0, "raman_active": false, "kinetic_energy": "O 40%, N 25%, C 22%", "motion": "shifts C₃H₂O₃N₃ groups"}, {"frequency_cm-1": 91, "symmetry": "Bu (⊥ b)", "relative_intensity": 0, "raman_active": false, "kinetic_energy": "K 37%, O 25%"}, {"frequency_cm-1": 95, "symmetry": "Ag", "relative_intensity": null, "raman_active": true, "kinetic_energy": "K 80%, O 17%"}, {"frequency_cm-1": 95, "symmetry": "Bg", "relative_intensity": null, "raman_active": true, "kinetic_energy": "O 39%, N 30%, C 23%", "motion": "shifts C₃H₂O₃N₃ groups"}, {"frequency_cm-1": 103, "symmetry": "Bu (⊥ b)", "relative_intensity": 0, "raman_active": false, "kinetic_energy": "O 29%, Zn 24%, K 18%"}, {"frequency_cm-1": 107, "symmetry": "Bg", "relative_intensity": null, "raman_active": true, "kinetic_energy": "K 37%, O 32%, N 16%"}, {"frequency_cm-1": 110, "symmetry": "Au (∥ b)", "relative_intensity": 0, "raman_active": false, "kinetic_energy": "O 71%", "motion": "turns C₃H₂O₃N₃ groups"}, {"frequency_cm-1": 119, "symmetry": "Bu (⊥ b)", "relative_intensity": 0, "raman_active": false, "kinetic_energy": "O 47%, K 21%"}, {"frequency_cm-1": 121, "symmetry": "Bg", "relative_intensity": null, "raman_active": true, "kinetic_energy": "O 50%, K 17%, N 16%"}, {"frequency_cm-1": 124, "symmetry": "Ag", "relative_intensity": null, "raman_active": true, "kinetic_energy": "K 78%"}, {"frequency_cm-1": 127, "symmetry": "Bg", "relative_intensity": null, "raman_active": true, "kinetic_energy": "O 61%, C 19%, N 18%"}, {"frequency_cm-1": 129, "symmetry": "Bu (⊥ b)", "relative_intensity": 0, "raman_active": false, "kinetic_energy": "K 42%, Zn 29%, O 21%"}, {"frequency_cm-1": 130, "symmetry": "Ag", "relative_intensity": null, "raman_active": true, "kinetic_energy": "O 40%, N 28%, C 25%", "motion": "shifts C₃H₂O₃N₃ groups"}, {"frequency_cm-1": 130, "symmetry": "Au (∥ b)", "relative_intensity": 0, "raman_active": false, "kinetic_energy": "O 46%, Zn 24%", "motion": "turns C₃H₂O₃N₃ groups"}, {"frequency_cm-1": 134, "symmetry": "Au (∥ b)", "relative_intensity": 0, "raman_active": false, "kinetic_energy": "K 47%, O 22%, Zn 22%"}, {"frequency_cm-1": 137, "symmetry": "Bu (⊥ b)", "relative_intensity": 0, "raman_active": false, "kinetic_energy": "O 50%, N 18%, C 16%"}, {"frequency_cm-1": 138, "symmetry": "Ag", "relative_intensity": null, "raman_active": true, "kinetic_energy": "O 77%", "motion": "turns C₃H₂O₃N₃ groups"}, {"frequency_cm-1": 140, "symmetry": "Bu (⊥ b)", "relative_intensity": 0, "raman_active": false, "kinetic_energy": "O 58%, Zn 16%", "motion": "turns C₃H₂O₃N₃ groups"}, {"frequency_cm-1": 140, "symmetry": "Bg", "relative_intensity": null, "raman_active": true, "kinetic_energy": "O 63%, C 18%, N 18%", "motion": "shifts C₃H₂O₃N₃ groups"}, {"frequency_cm-1": 143, "symmetry": "Ag", "relative_intensity": null, "raman_active": true, "kinetic_energy": "O 62%, N 19%", "motion": "turns C₃H₂O₃N₃ groups"}, {"frequency_cm-1": 159, "symmetry": "Bu (⊥ b)", "relative_intensity": 0, "raman_active": false, "kinetic_energy": "O 64%", "motion": "turns C₃H₂O₃N₃ groups"}, {"frequency_cm-1": 159, "symmetry": "Bg", "relative_intensity": null, "raman_active": true, "kinetic_energy": "O 39%, K 34%, N 16%"}, {"frequency_cm-1": 163, "symmetry": "Au (∥ b)", "relative_intensity": 3, "raman_active": false, "kinetic_energy": "Zn 35%, K 30%, O 16%"}, {"frequency_cm-1": 165, "symmetry": "Ag", "relative_intensity": null, "raman_active": true, "kinetic_energy": "O 43%, N 20%, K 19%"}, {"frequency_cm-1": 168, "symmetry": "Bg", "relative_intensity": null, "raman_active": true, "kinetic_energy": "O 52%, N 39%", "motion": "bends C₃H₂O₃N₃ groups"}, {"frequency_cm-1": 169, "symmetry": "Bu (⊥ b)", "relative_intensity": 0, "raman_active": false, "kinetic_energy": "O 64%"}, {"frequency_cm-1": 170, "symmetry": "Ag", "relative_intensity": null, "raman_active": true, "kinetic_energy": "O 72%", "motion": "shifts H₂O groups"}, {"frequency_cm-1": 175, "symmetry": "Bu (⊥ b)", "relative_intensity": 2, "raman_active": false, "kinetic_energy": "O 55%, N 38%", "motion": "bends C₃H₂O₃N₃ groups"}, {"frequency_cm-1": 187, "symmetry": "Bu (⊥ b)", "relative_intensity": 0, "raman_active": false, "kinetic_energy": "O 67%"}, {"frequency_cm-1": 188, "symmetry": "Ag", "relative_intensity": null, "raman_active": true, "kinetic_energy": "N 66%, O 28%", "motion": "bends C₃H₂O₃N₃ groups"}, {"frequency_cm-1": 188, "symmetry": "Au (∥ b)", "relative_intensity": 0, "raman_active": false, "kinetic_energy": "N 79%, O 16%", "motion": "bends C₃H₂O₃N₃ groups"}, {"frequency_cm-1": 200, "symmetry": "Bg", "relative_intensity": null, "raman_active": true, "kinetic_energy": "O 54%, N 24%, C 20%"}, {"frequency_cm-1": 202, "symmetry": "Bg", "relative_intensity": null, "raman_active": true, "kinetic_energy": "O 53%, N 25%, C 21%"}, {"frequency_cm-1": 203, "symmetry": "Ag", "relative_intensity": null, "raman_active": true, "kinetic_energy": "N 86%", "motion": "bends C₃H₂O₃N₃ groups"}, {"frequency_cm-1": 217, "symmetry": "Au (∥ b)", "relative_intensity": 0, "raman_active": false, "kinetic_energy": "N 74%, O 21%", "motion": "bends C₃H₂O₃N₃ groups"}, {"frequency_cm-1": 221, "symmetry": "Bu (⊥ b)", "relative_intensity": 0, "raman_active": false, "kinetic_energy": "N 50%, O 41%", "motion": "bends C₃H₂O₃N₃ groups"}, {"frequency_cm-1": 226, "symmetry": "Bg", "relative_intensity": null, "raman_active": true, "kinetic_energy": "N 49%, O 43%", "motion": "bends C₃H₂O₃N₃ groups"}, {"frequency_cm-1": 237, "symmetry": "Bg", "relative_intensity": null, "raman_active": true, "kinetic_energy": "O 66%, N 25%", "motion": "shifts H₂O groups"}, {"frequency_cm-1": 240, "symmetry": "Bu (⊥ b)", "relative_intensity": 0, "raman_active": false, "kinetic_energy": "O 52%, N 35%"}, {"frequency_cm-1": 248, "symmetry": "Au (∥ b)", "relative_intensity": 0, "raman_active": false, "kinetic_energy": "O 85%", "motion": "shifts H₂O groups"}, {"frequency_cm-1": 256, "symmetry": "Bu (⊥ b)", "relative_intensity": 0, "raman_active": false, "kinetic_energy": "O 60%, N 31%"}, {"frequency_cm-1": 256, "symmetry": "Ag", "relative_intensity": null, "raman_active": true, "kinetic_energy": "O 88%", "motion": "shifts H₂O groups"}, {"frequency_cm-1": 256, "symmetry": "Bg", "relative_intensity": null, "raman_active": true, "kinetic_energy": "O 70%, N 23%"}, {"frequency_cm-1": 266, "symmetry": "Ag", "relative_intensity": null, "raman_active": true, "kinetic_energy": "O 85%", "motion": "shifts H₂O groups"}, {"frequency_cm-1": 275, "symmetry": "Bg", "relative_intensity": null, "raman_active": true, "kinetic_energy": "O 55%, N 37%", "motion": "bends C₃H₂O₃N₃ groups"}, {"frequency_cm-1": 280, "symmetry": "Au (∥ b)", "relative_intensity": 2, "raman_active": false, "kinetic_energy": "O 82%", "motion": "shifts H₂O groups"}, {"frequency_cm-1": 289, "symmetry": "Bg", "relative_intensity": null, "raman_active": true, "kinetic_energy": "N 66%, O 25%", "motion": "bends C₃H₂O₃N₃ groups"}, {"frequency_cm-1": 290, "symmetry": "Bu (⊥ b)", "relative_intensity": 0, "raman_active": false, "kinetic_energy": "N 64%, O 25%", "motion": "bends C₃H₂O₃N₃ groups"}, {"frequency_cm-1": 318, "symmetry": "Bu (⊥ b)", "relative_intensity": 0, "raman_active": false, "kinetic_energy": "O 65%, N 15%", "motion": "shifts H₂O groups"}, {"frequency_cm-1": 320, "symmetry": "Ag", "relative_intensity": null, "raman_active": true, "kinetic_energy": "O 91%", "motion": "shifts H₂O groups"}, {"frequency_cm-1": 329, "symmetry": "Bu (⊥ b)", "relative_intensity": 0, "raman_active": false, "kinetic_energy": "O 69%, Zn 19%", "motion": "shifts H₂O groups"}, {"frequency_cm-1": 415, "symmetry": "Bg", "relative_intensity": null, "raman_active": true, "kinetic_energy": "O 81%", "motion": "bends C₃H₂O₃N₃ groups"}, {"frequency_cm-1": 416, "symmetry": "Bg", "relative_intensity": null, "raman_active": true, "kinetic_energy": "O 79%, N 16%", "motion": "bends C₃H₂O₃N₃ groups"}, {"frequency_cm-1": 419, "symmetry": "Bu (⊥ b)", "relative_intensity": 3, "raman_active": false, "kinetic_energy": "O 82%", "motion": "bends C₃H₂O₃N₃ groups"}, {"frequency_cm-1": 427, "symmetry": "Bu (⊥ b)", "relative_intensity": 5, "raman_active": false, "kinetic_energy": "O 80%", "motion": "bends C₃H₂O₃N₃ groups"}, {"frequency_cm-1": 451, "symmetry": "Ag", "relative_intensity": null, "raman_active": true, "kinetic_energy": "O 84%", "motion": "bends C₃H₂O₃N₃ groups"}, {"frequency_cm-1": 459, "symmetry": "Ag", "relative_intensity": null, "raman_active": true, "kinetic_energy": "O 82%", "motion": "bends C₃H₂O₃N₃ groups"}, {"frequency_cm-1": 474, "symmetry": "Au (∥ b)", "relative_intensity": 0, "raman_active": false, "kinetic_energy": "O 84%", "motion": "bends C₃H₂O₃N₃ groups"}, {"frequency_cm-1": 484, "symmetry": "Au (∥ b)", "relative_intensity": 0, "raman_active": false, "kinetic_energy": "O 83%", "motion": "bends C₃H₂O₃N₃ groups"}, {"frequency_cm-1": 547, "symmetry": "Bg", "relative_intensity": null, "raman_active": true, "kinetic_energy": "N 37%, C 30%, O 29%", "motion": "bends C₃H₂O₃N₃ groups"}, {"frequency_cm-1": 548, "symmetry": "Bg", "relative_intensity": null, "raman_active": true, "kinetic_energy": "N 36%, O 30%, C 29%", "motion": "bends C₃H₂O₃N₃ groups"}, {"frequency_cm-1": 557, "symmetry": "Bu (⊥ b)", "relative_intensity": 8, "raman_active": false, "kinetic_energy": "N 38%, O 30%, C 28%", "motion": "bends C₃H₂O₃N₃ groups"}, {"frequency_cm-1": 562, "symmetry": "Bu (⊥ b)", "relative_intensity": 5, "raman_active": false, "kinetic_energy": "N 37%, O 31%, C 28%", "motion": "bends C₃H₂O₃N₃ groups"}, {"frequency_cm-1": 563, "symmetry": "Au (∥ b)", "relative_intensity": 0, "raman_active": false, "kinetic_energy": "N 44%, O 26%, C 25%", "motion": "bends C₃H₂O₃N₃ groups"}, {"frequency_cm-1": 563, "symmetry": "Ag", "relative_intensity": null, "raman_active": true, "kinetic_energy": "N 39%, O 30%, C 29%", "motion": "bends C₃H₂O₃N₃ groups"}, {"frequency_cm-1": 564, "symmetry": "Ag", "relative_intensity": null, "raman_active": true, "kinetic_energy": "N 38%, O 32%, C 28%", "motion": "bends C₃H₂O₃N₃ groups"}, {"frequency_cm-1": 569, "symmetry": "Au (∥ b)", "relative_intensity": 0, "raman_active": false, "kinetic_energy": "N 45%, C 26%, O 24%", "motion": "bends C₃H₂O₃N₃ groups"}, {"frequency_cm-1": 585, "symmetry": "Bg", "relative_intensity": null, "raman_active": true, "kinetic_energy": "H 96%", "motion": "turns H₂O groups"}, {"frequency_cm-1": 640, "symmetry": "Au (∥ b)", "relative_intensity": 0, "raman_active": false, "kinetic_energy": "H 90%", "motion": "turns H₂O groups"}, {"frequency_cm-1": 641, "symmetry": "Bg", "relative_intensity": null, "raman_active": true, "kinetic_energy": "H 85%", "motion": "turns H₂O groups"}, {"frequency_cm-1": 663, "symmetry": "Au (∥ b)", "relative_intensity": 7, "raman_active": false, "kinetic_energy": "H 85%", "motion": "turns H₂O groups"}, {"frequency_cm-1": 694, "symmetry": "Au (∥ b)", "relative_intensity": 0, "raman_active": false, "kinetic_energy": "O 63%, C 27%"}, {"frequency_cm-1": 694, "symmetry": "Bg", "relative_intensity": null, "raman_active": true, "kinetic_energy": "C 32%, O 30%, N 26%", "motion": "bends C₃H₂O₃N₃ groups"}, {"frequency_cm-1": 696, "symmetry": "Bg", "relative_intensity": null, "raman_active": true, "kinetic_energy": "C 30%, O 29%, N 23%", "motion": "bends C₃H₂O₃N₃ groups"}, {"frequency_cm-1": 700, "symmetry": "Au (∥ b)", "relative_intensity": 0, "raman_active": false, "kinetic_energy": "O 65%, C 27%"}, {"frequency_cm-1": 703, "symmetry": "Ag", "relative_intensity": null, "raman_active": true, "kinetic_energy": "O 69%, C 29%"}, {"frequency_cm-1": 707, "symmetry": "Bu (⊥ b)", "relative_intensity": 0, "raman_active": false, "kinetic_energy": "O 33%, C 31%, N 26%", "motion": "bends C₃H₂O₃N₃ groups"}, {"frequency_cm-1": 708, "symmetry": "Ag", "relative_intensity": null, "raman_active": true, "kinetic_energy": "O 67%, C 26%"}, {"frequency_cm-1": 711, "symmetry": "Bu (⊥ b)", "relative_intensity": 0, "raman_active": false, "kinetic_energy": "C 35%, O 32%, N 27%", "motion": "bends C₃H₂O₃N₃ groups"}, {"frequency_cm-1": 754, "symmetry": "Bg", "relative_intensity": null, "raman_active": true, "kinetic_energy": "C 82%", "motion": "bends C₃H₂O₃N₃ groups"}, {"frequency_cm-1": 754, "symmetry": "Bu (⊥ b)", "relative_intensity": 1, "raman_active": false, "kinetic_energy": "C 81%", "motion": "bends C₃H₂O₃N₃ groups"}, {"frequency_cm-1": 756, "symmetry": "Ag", "relative_intensity": null, "raman_active": true, "kinetic_energy": "C 58%, H 31%", "motion": "bends C₃H₂O₃N₃ groups"}, {"frequency_cm-1": 763, "symmetry": "Bg", "relative_intensity": null, "raman_active": true, "kinetic_energy": "C 80%", "motion": "bends C₃H₂O₃N₃ groups"}, {"frequency_cm-1": 765, "symmetry": "Bu (⊥ b)", "relative_intensity": 8, "raman_active": false, "kinetic_energy": "C 63%, N 20%", "motion": "bends C₃H₂O₃N₃ groups"}, {"frequency_cm-1": 768, "symmetry": "Au (∥ b)", "relative_intensity": 0, "raman_active": false, "kinetic_energy": "C 83%", "motion": "bends C₃H₂O₃N₃ groups"}, {"frequency_cm-1": 769, "symmetry": "Ag", "relative_intensity": null, "raman_active": true, "kinetic_energy": "C 77%", "motion": "bends C₃H₂O₃N₃ groups"}, {"frequency_cm-1": 769, "symmetry": "Bu (⊥ b)", "relative_intensity": 2, "raman_active": false, "kinetic_energy": "C 76%", "motion": "bends C₃H₂O₃N₃ groups"}, {"frequency_cm-1": 770, "symmetry": "Au (∥ b)", "relative_intensity": 0, "raman_active": false, "kinetic_energy": "C 81%", "motion": "bends C₃H₂O₃N₃ groups"}, {"frequency_cm-1": 772, "symmetry": "Bg", "relative_intensity": null, "raman_active": true, "kinetic_energy": "C 68%, N 26%", "motion": "bends C₃H₂O₃N₃ groups"}, {"frequency_cm-1": 779, "symmetry": "Bu (⊥ b)", "relative_intensity": 6, "raman_active": false, "kinetic_energy": "H 73%, C 16%", "motion": "turns H₂O groups"}, {"frequency_cm-1": 786, "symmetry": "Ag", "relative_intensity": null, "raman_active": true, "kinetic_energy": "H 61%, C 28%", "motion": "turns H₂O groups"}, {"frequency_cm-1": 796, "symmetry": "Bg", "relative_intensity": null, "raman_active": true, "kinetic_energy": "C 67%, N 26%", "motion": "bends C₃H₂O₃N₃ groups"}, {"frequency_cm-1": 799, "symmetry": "Bu (⊥ b)", "relative_intensity": 0, "raman_active": false, "kinetic_energy": "C 65%, N 22%", "motion": "bends C₃H₂O₃N₃ groups"}, {"frequency_cm-1": 838, "symmetry": "Bg", "relative_intensity": null, "raman_active": true, "kinetic_energy": "H 97%", "motion": "turns H₂O groups"}, {"frequency_cm-1": 840, "symmetry": "Ag", "relative_intensity": null, "raman_active": true, "kinetic_energy": "H 86%", "motion": "bends C₃H₂O₃N₃ groups"}, {"frequency_cm-1": 840, "symmetry": "Au (∥ b)", "relative_intensity": 0, "raman_active": false, "kinetic_energy": "H 94%", "motion": "turns H₂O groups"}, {"frequency_cm-1": 851, "symmetry": "Au (∥ b)", "relative_intensity": 0, "raman_active": false, "kinetic_energy": "H 88%", "motion": "bends C₃H₂O₃N₃ groups"}, {"frequency_cm-1": 854, "symmetry": "Ag", "relative_intensity": null, "raman_active": true, "kinetic_energy": "H 86%", "motion": "turns H₂O groups"}, {"frequency_cm-1": 867, "symmetry": "Bg", "relative_intensity": null, "raman_active": true, "kinetic_energy": "H 95%", "motion": "bends C₃H₂O₃N₃ groups"}, {"frequency_cm-1": 876, "symmetry": "Ag", "relative_intensity": null, "raman_active": true, "kinetic_energy": "H 88%", "motion": "bends C₃H₂O₃N₃ groups"}, {"frequency_cm-1": 881, "symmetry": "Bu (⊥ b)", "relative_intensity": 10, "raman_active": false, "kinetic_energy": "H 93%", "motion": "bends C₃H₂O₃N₃ groups"}, {"frequency_cm-1": 888, "symmetry": "Bu (⊥ b)", "relative_intensity": 1, "raman_active": false, "kinetic_energy": "H 86%", "motion": "turns H₂O groups"}, {"frequency_cm-1": 891, "symmetry": "Au (∥ b)", "relative_intensity": 2, "raman_active": false, "kinetic_energy": "H 93%", "motion": "turns H₂O groups"}, {"frequency_cm-1": 895, "symmetry": "Bg", "relative_intensity": null, "raman_active": true, "kinetic_energy": "H 90%", "motion": "turns H₂O groups"}, {"frequency_cm-1": 901, "symmetry": "Bg", "relative_intensity": null, "raman_active": true, "kinetic_energy": "H 93%", "motion": "bends C₃H₂O₃N₃ groups"}, {"frequency_cm-1": 924, "symmetry": "Au (∥ b)", "relative_intensity": 0, "raman_active": false, "kinetic_energy": "H 86%", "motion": "bends C₃H₂O₃N₃ groups"}, {"frequency_cm-1": 936, "symmetry": "Bu (⊥ b)", "relative_intensity": 0, "raman_active": false, "kinetic_energy": "H 92%", "motion": "bends C₃H₂O₃N₃ groups"}, {"frequency_cm-1": 991, "symmetry": "Ag", "relative_intensity": null, "raman_active": true, "kinetic_energy": "N 89%"}, {"frequency_cm-1": 993, "symmetry": "Au (∥ b)", "relative_intensity": 0, "raman_active": false, "kinetic_energy": "N 88%", "motion": "bends C₃H₂O₃N₃ groups"}, {"frequency_cm-1": 995, "symmetry": "Ag", "relative_intensity": null, "raman_active": true, "kinetic_energy": "N 90%"}, {"frequency_cm-1": 1004, "symmetry": "Au (∥ b)", "relative_intensity": 1, "raman_active": false, "kinetic_energy": "N 86%", "motion": "bends C₃H₂O₃N₃ groups"}, {"frequency_cm-1": 1088, "symmetry": "Ag", "relative_intensity": null, "raman_active": true, "kinetic_energy": "N 62%, H 23%", "motion": "stretches C–N"}, {"frequency_cm-1": 1094, "symmetry": "Au (∥ b)", "relative_intensity": 0, "raman_active": false, "kinetic_energy": "N 60%, H 24%", "motion": "stretches C–N"}, {"frequency_cm-1": 1099, "symmetry": "Ag", "relative_intensity": null, "raman_active": true, "kinetic_energy": "N 63%, H 22%", "motion": "stretches C–N"}, {"frequency_cm-1": 1103, "symmetry": "Au (∥ b)", "relative_intensity": 0, "raman_active": false, "kinetic_energy": "N 61%, H 24%", "motion": "stretches C–N"}, {"frequency_cm-1": 1105, "symmetry": "Bu (⊥ b)", "relative_intensity": 0, "raman_active": false, "kinetic_energy": "N 61%, C 17%", "motion": "stretches C–N"}, {"frequency_cm-1": 1119, "symmetry": "Bg", "relative_intensity": null, "raman_active": true, "kinetic_energy": "N 62%, C 16%", "motion": "stretches C–N"}, {"frequency_cm-1": 1123, "symmetry": "Bu (⊥ b)", "relative_intensity": 0, "raman_active": false, "kinetic_energy": "N 57%, C 17%", "motion": "stretches C–N"}, {"frequency_cm-1": 1136, "symmetry": "Bg", "relative_intensity": null, "raman_active": true, "kinetic_energy": "N 60%, C 16%", "motion": "stretches C–N"}, {"frequency_cm-1": 1244, "symmetry": "Bu (⊥ b)", "relative_intensity": 0, "raman_active": false, "kinetic_energy": "N 53%, C 42%", "motion": "stretches C–N antisymmetrically"}, {"frequency_cm-1": 1246, "symmetry": "Bg", "relative_intensity": null, "raman_active": true, "kinetic_energy": "N 54%, C 42%", "motion": "stretches C–N antisymmetrically"}, {"frequency_cm-1": 1265, "symmetry": "Bu (⊥ b)", "relative_intensity": 0, "raman_active": false, "kinetic_energy": "N 51%, C 44%", "motion": "stretches C–N antisymmetrically"}, {"frequency_cm-1": 1267, "symmetry": "Bg", "relative_intensity": null, "raman_active": true, "kinetic_energy": "N 52%, C 43%", "motion": "stretches C–N antisymmetrically"}, {"frequency_cm-1": 1379, "symmetry": "Au (∥ b)", "relative_intensity": 0, "raman_active": false, "kinetic_energy": "C 64%, N 18%", "motion": "stretches C–N"}, {"frequency_cm-1": 1385, "symmetry": "Ag", "relative_intensity": null, "raman_active": true, "kinetic_energy": "C 65%, N 22%", "motion": "stretches C–N"}, {"frequency_cm-1": 1415, "symmetry": "Au (∥ b)", "relative_intensity": 32, "raman_active": false, "kinetic_energy": "C 57%, H 26%", "motion": "stretches C–N"}, {"frequency_cm-1": 1430, "symmetry": "Ag", "relative_intensity": null, "raman_active": true, "kinetic_energy": "C 60%, N 16%, H 16%", "motion": "stretches C–N"}, {"frequency_cm-1": 1455, "symmetry": "Bg", "relative_intensity": null, "raman_active": true, "kinetic_energy": "H 43%, C 29%, O 19%"}, {"frequency_cm-1": 1461, "symmetry": "Bu (⊥ b)", "relative_intensity": 3, "raman_active": false, "kinetic_energy": "H 61%", "motion": "bends C₃H₂O₃N₃ groups"}, {"frequency_cm-1": 1468, "symmetry": "Bu (⊥ b)", "relative_intensity": 9, "raman_active": false, "kinetic_energy": "H 64%, C 16%", "motion": "bends C₃H₂O₃N₃ groups"}, {"frequency_cm-1": 1479, "symmetry": "Bg", "relative_intensity": null, "raman_active": true, "kinetic_energy": "C 54%, N 21%, H 18%", "motion": "stretches C–N"}, {"frequency_cm-1": 1487, "symmetry": "Au (∥ b)", "relative_intensity": 0, "raman_active": false, "kinetic_energy": "H 40%, N 23%, O 19%"}, {"frequency_cm-1": 1488, "symmetry": "Bg", "relative_intensity": null, "raman_active": true, "kinetic_energy": "C 32%, H 28%, O 22%"}, {"frequency_cm-1": 1488, "symmetry": "Bu (⊥ b)", "relative_intensity": 15, "raman_active": false, "kinetic_energy": "C 59%, N 33%", "motion": "stretches C–N"}, {"frequency_cm-1": 1489, "symmetry": "Au (∥ b)", "relative_intensity": 2, "raman_active": false, "kinetic_energy": "H 31%, C 25%, N 25%"}, {"frequency_cm-1": 1490, "symmetry": "Ag", "relative_intensity": null, "raman_active": true, "kinetic_energy": "H 32%, C 25%, N 23%"}, {"frequency_cm-1": 1496, "symmetry": "Ag", "relative_intensity": null, "raman_active": true, "kinetic_energy": "H 41%, O 23%, N 18%"}, {"frequency_cm-1": 1497, "symmetry": "Bu (⊥ b)", "relative_intensity": 12, "raman_active": false, "kinetic_energy": "C 62%, N 31%", "motion": "stretches C–N"}, {"frequency_cm-1": 1500, "symmetry": "Bg", "relative_intensity": null, "raman_active": true, "kinetic_energy": "C 57%, N 21%, H 20%", "motion": "stretches C–N"}, {"frequency_cm-1": 1590, "symmetry": "Bu (⊥ b)", "relative_intensity": 2, "raman_active": false, "kinetic_energy": "C 48%, H 27%, O 16%", "motion": "stretches C–O"}, {"frequency_cm-1": 1618, "symmetry": "Bu (⊥ b)", "relative_intensity": 41, "raman_active": false, "kinetic_energy": "H 66%, C 20%", "motion": "bends H₂O groups"}, {"frequency_cm-1": 1620, "symmetry": "Bg", "relative_intensity": null, "raman_active": true, "kinetic_energy": "C 41%, H 35%"}, {"frequency_cm-1": 1642, "symmetry": "Bu (⊥ b)", "relative_intensity": 17, "raman_active": false, "kinetic_energy": "H 76%", "motion": "bends H₂O groups"}, {"frequency_cm-1": 1643, "symmetry": "Ag", "relative_intensity": null, "raman_active": true, "kinetic_energy": "H 90%", "motion": "bends H₂O groups"}, {"frequency_cm-1": 1648, "symmetry": "Bg", "relative_intensity": null, "raman_active": true, "kinetic_energy": "C 50%, H 23%, N 16%"}, {"frequency_cm-1": 1662, "symmetry": "Bu (⊥ b)", "relative_intensity": 56, "raman_active": false, "kinetic_energy": "H 51%, C 31%"}, {"frequency_cm-1": 1672, "symmetry": "Ag", "relative_intensity": null, "raman_active": true, "kinetic_energy": "C 55%, H 24%, O 18%", "motion": "stretches C–O"}, {"frequency_cm-1": 1675, "symmetry": "Au (∥ b)", "relative_intensity": 1, "raman_active": false, "kinetic_energy": "C 58%, O 18%, H 17%", "motion": "stretches C–O"}, {"frequency_cm-1": 1689, "symmetry": "Ag", "relative_intensity": null, "raman_active": true, "kinetic_energy": "C 58%, O 21%, H 20%", "motion": "stretches C–O"}, {"frequency_cm-1": 1702, "symmetry": "Ag", "relative_intensity": null, "raman_active": true, "kinetic_energy": "H 79%", "motion": "bends H₂O groups"}, {"frequency_cm-1": 1724, "symmetry": "Au (∥ b)", "relative_intensity": 14, "raman_active": false, "kinetic_energy": "C 60%, O 21%", "motion": "stretches C–O"}, {"frequency_cm-1": 1736, "symmetry": "Au (∥ b)", "relative_intensity": 2, "raman_active": false, "kinetic_energy": "C 67%, O 27%", "motion": "stretches C–O"}, {"frequency_cm-1": 1743, "symmetry": "Ag", "relative_intensity": null, "raman_active": true, "kinetic_energy": "C 55%, O 19%, H 18%", "motion": "stretches C–O"}, {"frequency_cm-1": 1759, "symmetry": "Au (∥ b)", "relative_intensity": 30, "raman_active": false, "kinetic_energy": "C 65%, O 25%", "motion": "stretches C–O"}, {"frequency_cm-1": 1796, "symmetry": "Ag", "relative_intensity": null, "raman_active": true, "kinetic_energy": "C 59%, O 21%", "motion": "stretches C–O"}, {"frequency_cm-1": 3073, "symmetry": "Bg", "relative_intensity": null, "raman_active": true, "kinetic_energy": "H 92%", "motion": "stretches N–H"}, {"frequency_cm-1": 3088, "symmetry": "Ag", "relative_intensity": null, "raman_active": true, "kinetic_energy": "H 91%", "motion": "stretches N–H"}, {"frequency_cm-1": 3090, "symmetry": "Bu (⊥ b)", "relative_intensity": 94, "raman_active": false, "kinetic_energy": "H 92%", "motion": "stretches N–H"}, {"frequency_cm-1": 3122, "symmetry": "Bg", "relative_intensity": null, "raman_active": true, "kinetic_energy": "H 92%", "motion": "stretches N–H"}, {"frequency_cm-1": 3132, "symmetry": "Ag", "relative_intensity": null, "raman_active": true, "kinetic_energy": "H 91%", "motion": "stretches N–H"}, {"frequency_cm-1": 3133, "symmetry": "Au (∥ b)", "relative_intensity": 22, "raman_active": false, "kinetic_energy": "H 92%", "motion": "stretches N–H"}, {"frequency_cm-1": 3137, "symmetry": "Bu (⊥ b)", "relative_intensity": 100, "raman_active": false, "kinetic_energy": "H 92%", "motion": "stretches N–H"}, {"frequency_cm-1": 3189, "symmetry": "Au (∥ b)", "relative_intensity": 26, "raman_active": false, "kinetic_energy": "H 92%", "motion": "stretches N–H"}, {"frequency_cm-1": 3357, "symmetry": "Bu (⊥ b)", "relative_intensity": 11, "raman_active": false, "kinetic_energy": "H 96%", "motion": "stretches O–H symmetrically"}, {"frequency_cm-1": 3364, "symmetry": "Bg", "relative_intensity": null, "raman_active": true, "kinetic_energy": "H 92%", "motion": "stretches O–H antisymmetrically"}, {"frequency_cm-1": 3369, "symmetry": "Ag", "relative_intensity": null, "raman_active": true, "kinetic_energy": "H 96%", "motion": "stretches O–H symmetrically"}, {"frequency_cm-1": 3381, "symmetry": "Bu (⊥ b)", "relative_intensity": 26, "raman_active": false, "kinetic_energy": "H 96%", "motion": "stretches O–H symmetrically"}, {"frequency_cm-1": 3399, "symmetry": "Au (∥ b)", "relative_intensity": 4, "raman_active": false, "kinetic_energy": "H 92%", "motion": "stretches O–H antisymmetrically"}, {"frequency_cm-1": 3405, "symmetry": "Bg", "relative_intensity": null, "raman_active": true, "kinetic_energy": "H 92%", "motion": "stretches O–H antisymmetrically"}, {"frequency_cm-1": 3419, "symmetry": "Ag", "relative_intensity": null, "raman_active": true, "kinetic_energy": "H 96%", "motion": "stretches O–H symmetrically"}, {"frequency_cm-1": 3451, "symmetry": "Au (∥ b)", "relative_intensity": 84, "raman_active": false, "kinetic_energy": "H 92%", "motion": "stretches O–H antisymmetrically"}]}, "ground_state": {"method": "r²SCAN+rVV10", "program": "dft", "energy_above_hull_meV_per_atom": 0, "magnetic_order": "none"}, "notes_on_the_results": {"notes": ["The second strongest line, at 3090 cm⁻¹, is 94% as strong as the strongest, so a small error could make them change places.", "The Born charges, as means over directions and each element's atoms, are 1.37 for K, 2.20 for Zn, 1.79 for C, −1.32 for O, −1.33 for N and 0.66 for H. A line's dipole needn't follow from the mean Born charges, since their principal values run from 1.05 to 1.65 for K, from 1.46 to 2.81 for Zn, from 0.56 to 2.95 for C, from −2.58 to −0.56 for O, from −2.57 to −0.41 for N and from 0.08 to 1.67 for H."]}, "run_times": {"this_property": ["r²SCAN+rVV10 finite-difference Γ-point phonons with their ground state (59 atoms, 24 k-points): 21 min on 16 vCPUs (Intel Xeon).", "r²SCAN DFPT permittivity and Born charges with their ground state (59 atoms, 24 k-points, further k-points of its own for the field's response): 25 s on 16 vCPUs (Intel Xeon).", "Together these used 5.8 vCPU-hours."]}}